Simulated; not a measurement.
{"formula": "Mg6Sn2Ge", "space_group": "P-3m1", "property": "band gap under pressure", "method": {"name": "r²SCAN, from cells of slightly less and more volume with the shape and atoms relaxed, at 0 K", "program": "dft", "known_error": "In our tests of r²SCAN on nine mostly stiff crystals without moments, the gap's dE/d ln V was on average 1.0 eV from the measured one and its dE/dP 7 meV per GPa, though a soft crystal's error per GPa can be many times that."}, "notes": ["The remaining notes are on the crystal's structure and ground state.", "With spin–orbit coupling a gap in r²SCAN is usually too narrow, so it needn't be nearer the real one than the gap without."], "caution": "Some of these results are doubtful; see the notes after them.", "values": {"gap_slope_with_pressure_meV_per_GPa": -16.8, "gap_slope_with_log_volume_eV": 0.82, "least_direct_gap_slope_with_log_volume_eV": -3.73, "hydrostatic_bulk_modulus_GPa": 48.7}, "structure": {"cell": {"a": 4.695, "c": 11.47}, "sites": [["Mg", "2c", 0, 0, 0.24], ["Mg", "2d", "1/3", "2/3", 0.076], ["Mg", "2d", "1/3", "2/3", 0.5848], ["Sn", "2d", "1/3", "2/3", 0.3293], ["Ge", "1a", 0, 0, 0]], "relaxed_in": "r²SCAN", "starting_structure": "a calculated one from the Materials Project"}, "ground_state": {"method": "r²SCAN", "program": "dft", "energy_above_hull_meV_per_atom": 14, "band_gap_eV": 0.26, "band_gap_with_spin_orbit_eV": 0.11, "magnetic_order": "none"}, "notes_on_the_results": {"notes": ["With 1% less and more volume (steps of 0.01 in ln V), and the shape and atoms relaxed, the pressure changes by +0.50 and −0.48 GPa, which is a bulk modulus of 48.7 GPa. Each 1% of volume changes a by 0.34% and c by 0.32%.", "The r²SCAN gap changes by −9 meV when squeezed and by +7 meV when stretched, so dE/d ln V is 0.82 eV and dE/dP is −16.8 meV per GPa.", "The least direct gap changes by +37 meV when squeezed and by −37 meV when stretched, so its dE/d ln V is −3.73 eV and its dE/dP is 76.6 meV per GPa.", "A slope of under 1 eV in the volume is within the method's error, so even its sign is unsure.", "Spin–orbit coupling more than halves the gap in r²SCAN, so these values, which leave it out, may be far off.", "The remaining notes are on the crystal's structure and ground state.", "In r²SCAN, a gap as narrow as this crystal's is often half the real one, or less."]}, "run_times": {"this_property": ["r²SCAN relaxation in a fixed cell, 5 runs (9 atoms, 243 k-points): from 6 s (2 steps) to 9 s (4 steps) on 16 vCPUs (AMD EPYC), summing to 37 s.", "r²SCAN single point with band energies, 3 runs (9 atoms, 144 k-points, bands at 70 k-points): 10 to 11 s each on 4 vCPUs (AMD EPYC), summing to 31 s.", "Together these used 12 vCPU-minutes."]}}